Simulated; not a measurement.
{"series": "Al in place of the Si on the dangling bonds in a stack of SiO₂ on Si(110)", "what_changes": "the site", "about": "These values are gathered from the members' own records, and the series may have further members that aren't given here. A pair of members is compared in the methods that have both. The methods disagree on it if two put it in opposite orders, each by more than any stated margin, and it's otherwise too close to tell if one is within that margin. Signs are counted likewise. A percentage is null where the mean size is within the margin. Agreement between methods doesn't show that they're right.", "quantities": [{"quantity": "the energy that passivation takes up, in eV, with atoms exchanged with their elements and the Fermi level at mid-gap in Si", "methods_and_checks": ["Plane-wave PAW DFT, with waves that fade out about a cutoff of 510 eV and end at 561, the one k-point (¼, ¼, ¼) and 0.01 eV of Gaussian smearing. The meta-GGA r²SCAN and the screened hybrid HSE06 each relaxed all the atoms, at a fixed lattice. The learned potential PET-MAD proposed the forms. Each defect is in its lowest held charge, and a group such as OH is whole unless a note says otherwise. A layer's band edges are calculated apart, in the same functional on a k-mesh, and lined up by the potential at its inner atoms. They are the bulk material's, and lack a thin layer's confinement, though a monolayer's are those of the lone sheet. A crystal's have r²SCAN's shift from spin–orbit coupling, which nothing else has, and a glass's lie in the tails of its bands. Against 10 measured activation energies of H₂'s reaction with dangling bonds and of the H's loss, with zero-point terms, HSE06 was 0.35 eV off on average (16% of their size). That missed our marks, but beat predicting no change between like cases. The others' mean misses were: HISS 0.36 eV (17%), r²SCAN 0.39 eV (18%). At the Si and Ge of a channel, its barriers counted from H₂ in the gas were on average 0.33 eV too low (21%), and its energies to free an H atom 0.48 eV too high (18%). Some of the measured barriers count from H₂ dissolved in the oxide, which could move that first error by 0.1 eV (6%) either way. Those are all in Si, SiGe, SiC or SiO₂, and no other material's, passivant's or step's energy was checked. r²SCAN's anharmonic X–H stretches were on average 2.6% from 12 measured ones, some of them on free surfaces. That failed our check, as it did no better between like cases than predicting no change. Against 10 measured levels of dangling bonds at Si and SiC under SiO₂, HSE06 was 0.58 eV off on average (28% of the gap). That failed our check, as it did no better between like cases than predicting no change. On Si its +1/0 levels were on average 0.31 eV too low (28%), and its 0/−1 levels 0.13 eV too high (12%). On SiC those of a C adatom over a second-layer C, which may not be the measured centre, were 2.01 eV too high (62%). Against 46 measured levels of main-group defects in bulk crystals, placed in the middle of such stacks' channels, HSE06 gave a value for 43, and was 0.13 eV off on average (7% of the gap). That missed our marks, but beat predicting no change between like cases. Against 24 measured levels of transition metals placed likewise, HSE06 was 0.18 eV off on average (13% of the gap). That passed our check. Against 9 measured levels in insulators, which are less surely assigned, HSE06 gave a value for 7, and was 0.54 eV off on average (8% of the insulator's calculated gap), mostly too low. That missed our marks, but beat predicting no change between like cases. Against 36 measured valence offsets at insulators, HSE06 was 0.73 eV off on average (36% of their size), mostly too low. That missed our marks, but beat predicting no change between like cases. HSE06's isotropic hyperfine couplings were a median of 22% from 9 measured ones. That missed our marks, but beat predicting no change between like cases. For SiO₂ on Si(110), the HSE06 barrier for holes from Si into amorphous SiO₂, as a mean over its interfaces, is 0.91 eV (20%) under the median of 4 laboratories' measurements. For SiO₂ on Si(110), the HSE06 barrier for electrons from the valence edge of Si into amorphous SiO₂, as a mean over its interfaces, is 0.33 eV (8%) under the median of 2 laboratories' measurements."], "members": [{"member": "a dangling bond on Si, backed by three O, at H127, 4.3 Å into the amorphous SiO₂ from interface 2, Si(110) under SiO₂", "note": "At mid-gap HSE06 has the charge +1 when bare, and 0 with the passivant.", "HSE06": -1.44, "HISS": -1.44, "r²SCAN": -1.55}, {"member": "a dangling bond on Si, backed by two O and one Si, at H123, 1.4 Å into the amorphous SiO₂ from interface 1, Si(110) under SiO₂", "note": "At mid-gap HSE06 has the charge +1 when bare, and 0 with the passivant.", "HSE06": -1.47, "HISS": -1.54, "r²SCAN": -1.48}], "agreement": {"margin": 0.05, "all methods": {"on_each_member's_sign": {"agree": 2, "disagree": 0}, "on_each_pair's_order": {"agree": 0, "disagree": 1}}, "HISS against HSE06": {"on_each_member's_sign": {"agree": 2, "disagree": 0}, "on_each_pair's_order": {"agree": 0, "disagree": 0, "too_close_to_tell": 1}, "mean_difference": -0.035, "mean_absolute_difference_as_percent_of_the_mean_size": 2.4, "mean_absolute_difference_in_changes_between_members_as_percent_of_their_mean_size": null}, "r²SCAN against HSE06": {"on_each_member's_sign": {"agree": 2, "disagree": 0}, "on_each_pair's_order": {"agree": 0, "disagree": 0, "too_close_to_tell": 1}, "mean_difference": -0.06, "mean_absolute_difference_as_percent_of_the_mean_size": 4.1, "mean_absolute_difference_in_changes_between_members_as_percent_of_their_mean_size": null}}}]}